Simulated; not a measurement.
{"formula": "YAl3(BO3)4", "space_group": "R32", "property": "sound speeds, the Debye temperature, and rough estimates of the thermal conductivity", "method": {"name": "Christoffel's equation for sound, starting from the crystal as relaxed in PBE", "program": "dft", "run_in": "PBE", "by_quantity": ["Debye temperature, longitudinal speed of sound, transverse speed of sound: PBE, from the elastic constants"], "in_general": "The elastic constants, from strained cells in the ground state's own method, give the speeds and the Debye temperature. Cahill's model gives the conductivity of a glass, and Slack's formula a rough one for the crystal, with no scattering calculated and the anharmonicity guessed from Poisson's ratio. In our test on 51 measured crystals, with r²SCAN's elastic constants, Slack's was typically off by a factor of 2.6, either way. The ground state's own program gives the stresses. Our own scripts fit the elastic constants to them, and apply the published formulas."}, "structure": {"cell": {"a": 9.359, "c": 7.315}, "sites": [["Y", "3a", 0, 0, 0], ["Al", "9d", 0.4449, 0, 0], ["B", "3b", 0, 0, 0.5], ["B", "9e", 0.5563, 0, 0.5], ["O", "9e", 0.1486, 0, 0.5], ["O", "9e", 0.4081, 0, 0.5], ["O", "18f", 0.0322, 0.8161, 0.1878]], "relaxed_in": "PBE", "starting_structure": "a calculated one from the Materials Project"}, "values": {"longitudinal_sound_speed_of_a_polycrystal_in_km/s": 9.03, "shear_sound_speed_of_a_polycrystal_in_km/s": 4.79, "Debye_mean_of_the_sound_speeds_in_km/s": 5.29, "highest_sound_speed_in_any_direction_in_km/s": 10.3, "lowest_sound_speed_in_any_direction_in_km/s": 3.93, "acoustic_impedance_of_a_polycrystal_in_MRayl": 32.8, "Debye_temperature_from_the_elastic_constants_in_K": 750, "least_lattice_thermal_conductivity_at_300_K_by_Cahill's_model_in_W/(m_K)": 1.6, "lattice_thermal_conductivity_at_300_K_by_Slack's_formula_in_W/(m_K)": 7.8}, "notes_on_the_results": {"notes": ["Sound, from the elastic constants by the DFT code's PBE: in a polycrystal 9.03 km/s lengthwise and 4.79 in shear, from a bulk modulus of 185 GPa, a shear modulus of 83.6 GPa and a density of 3.64 g/cm³. Its acoustic impedance is 32.8 MRayl.", "The three waves' speeds in km/s are 10.23, 5.39 and 3.93 along a; 8.28, 4.28 and 4.28 along c. Over all directions they range from 3.93 to 10.30.", "Debye temperature: 750 K, from a mean speed of 5.29 km/s, which is over the single crystal's directions and weights the slowest waves most.", "Cahill's model gives 1.60 W/(m K) at 300 K for the conductivity that its lattice would have as a glass, which is roughly the least that it could have.", "Slack's formula gives 7.8 W/(m K) at 300 K, for 20 atoms in the primitive cell and a Grüneisen parameter of 1.80, which is only guessed from Poisson's ratio, 0.30. No scattering of phonons was calculated."]}, "run_times": {"this_calculation": ["PBE relaxation in a fixed cell for the elastic constants, 4 runs (20 atoms, 100 k-points): from 17 s to 32 s (both of those: 7 steps) on 16 vCPUs, summing to 1.7 min.", "PBE relaxation in a fixed cell for the elastic constants (20 atoms, 100 k-points, 4 steps): 13 s on 4 vCPUs (AMD EPYC).", "Together these used 28 vCPU-minutes."]}}